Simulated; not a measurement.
{"formula": "Ni4AuGa3", "space_group": "P4/mmm", "property": "plasma frequency and Fermi velocity", "method": {"name": "r²SCAN", "program": "The DFT code and BoltzTraP2 26.3.1", "known_error": "In our tests on 28 metals, its plasma frequencies missed the measured ones by 13% in the median and were mostly too high, most of all in the magnets Fe and FeSn, at 1.7 and 2.6 times the measured."}, "notes": ["BoltzTraP2 interpolated the bands from 495 irreducible k-points. The sums over the Fermi surface are at 300 K, without spin–orbit coupling. The plasma frequency is Drude's, unscreened. All electrons are taken to have one mean free path λ, which isn't calculated. Correlations that make electrons heavier are left out."], "values": {"plasma_frequency_eV": 5.29, "rms_fermi_velocity_1e5_m_per_s": 5.01, "resistivity_times_mean_free_path_1e-16_ohm_m2": 9.18, "lowest_plasma_frequency_eV": 5.22, "highest_plasma_frequency_eV": 5.32, "resistivity_times_mean_free_path_along_best_axis_1e-16_ohm_m2": 8.67, "resistivity_times_mean_free_path_along_worst_axis_1e-16_ohm_m2": 10.4}, "structure": {"cell": {"a": 3.942, "c": 6.405}, "sites": [["Ni", "4i", 0, 0.5, 0.2724], ["Au", "1a", 0, 0, 0], ["Ga", "1b", 0, 0, 0.5], ["Ga", "1c", 0.5, 0.5, 0], ["Ga", "1d", 0.5, 0.5, 0.5]], "relaxed_in": "r²SCAN", "starting_structure": "a calculated one from the Alexandria database"}, "ground_state": {"method": "r²SCAN", "program": "dft", "energy_above_hull_meV_per_atom": 56, "magnetic_order": "none"}, "notes_on_the_results": {"notes": ["The plasma frequency is 5.32 eV in the ab plane and 5.22 along c, with a root mean square of 5.29. On their own k-mesh, these sums have 0.53 states per eV and atom at the Fermi level.", "The resistivity times λ is 8.67 × 10⁻¹⁶ Ω m² in the ab plane and 10.4 along c, with a harmonic mean of 9.18."]}, "run_times": {"this_property": ["r²SCAN single point with band energies, 2 runs (8 atoms, 432 k-points): 15 s (bands at 84 k-points) and 21 s (bands at 196 k-points) on 4 vCPUs (AMD EPYC).", "r²SCAN single point with band energies, 3 runs (8 atoms, 432 k-points): from 11 s (bands at 320 k-points) to 14 s (bands at 495 k-points) on 16 vCPUs (AMD EPYC), summing to 37 s.", "BoltzTraP2, band interpolation and Boltzmann transport, 3 runs (8 atoms, 6 bands): from 8 s (84 irreducible k-points) to 10 s (495 irreducible k-points) on 4 vCPUs (AMD EPYC), summing to 27 s.", "Together these used 14 vCPU-minutes."]}}